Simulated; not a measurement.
{"material": "amorphous Ge₃₄Se₄₂Te₂₄", "nominal_atomic_percent": {"Ge": 34.0, "Se": 42.0, "Te": 24.0}, "how_its_cells_were_made": "A learned potential (a NEP) cooled 6 melts of about 100 atoms (starting temperature 1200 K) at 0.7 K/ps, under 0.3 GPa, and another, PET-MAD, annealed them. VASP, in r²SCAN+rVV10 without spin, then relaxed each glass's atoms and volume at 0 K. The melts were cooled under a load, which was chosen to bring six trial glasses near their measured densities. So fast a quench leaves more disorder than a real glass has, and the composition may really crystallise or unmix.", "cell": "Number 6 of 6. One cell's values scatter about the glass's.", "atoms_in_the_cell": {"Ge": 34, "Se": 42, "Te": 24}, "structure": {"method": "A learned potential's quench, last relaxed in r²SCAN+rVV10 by our DFT code.", "cubic_cell_side_angstrom": 14.667, "positions_angstrom": {"Ge": [[12.85, 0.38, 0.54], [1.75, 0.17, 13.86], [8.09, 0.34, 1.68], [1.88, 9.16, 0.43], [3.7, 11.81, 6.01], [5.27, 9.78, 13.92], [11.47, 8.18, 0.94], [10.07, 0.62, 4.14], [11.58, 1.48, 7.98], [9.87, 3.15, 0.56], [10.91, 3.28, 11.12], [9.3, 13.07, 7.4], [4.05, 6.16, 14.55], [0.75, 9.56, 5.49], [14.06, 7.42, 13.07], [3.41, 14.66, 1.09], [5.84, 2.69, 14.19], [7.62, 4.14, 10.64], [12.3, 10.94, 6.67], [0.47, 12.36, 1.28], [13.61, 2.03, 12.53], [5.88, 0.53, 5.79], [6.59, 8.48, 6.73], [6.0, 4.29, 7.36], [2.0, 7.05, 7.55], [8.97, 6.03, 6.1], [7.14, 6.85, 13.81], [6.31, 13.3, 13.28], [12.19, 7.52, 4.9], [8.91, 10.36, 13.45], [5.06, 6.61, 7.18], [6.26, 10.82, 7.41], [10.31, 7.3, 12.24], [3.48, 0.26, 8.26]], "Se": [[10.43, 11.95, 5.65], [3.84, 10.35, 1.03], [0.99, 9.24, 7.8], [4.04, 11.05, 8.26], [5.97, 6.03, 1.21], [13.0, 13.16, 1.96], [8.75, 8.95, 11.52], [11.63, 3.68, 13.33], [8.55, 0.35, 6.36], [6.01, 11.84, 5.26], [2.13, 6.89, 1.11], [12.27, 14.62, 12.98], [11.66, 1.96, 1.83], [9.35, 13.35, 2.69], [12.01, 8.62, 7.0], [8.61, 1.2, 14.22], [7.33, 9.66, 0.44], [8.72, 7.88, 7.58], [8.12, 2.05, 3.26], [11.24, 5.43, 5.54], [12.3, 8.52, 11.91], [0.26, 1.61, 0.46], [13.52, 6.98, 0.68], [2.84, 10.16, 4.53], [7.95, 11.72, 8.82], [8.41, 4.02, 7.26], [10.91, 8.67, 3.22], [7.42, 6.16, 4.3], [14.01, 11.42, 5.1], [7.47, 4.39, 13.03], [9.9, 6.63, 14.53], [3.27, 6.58, 5.59], [12.83, 2.56, 9.94], [0.89, 12.63, 13.66], [2.13, 13.4, 2.64], [5.8, 0.1, 8.21], [0.19, 10.07, 1.84], [13.74, 6.51, 9.73], [3.74, 7.05, 9.15], [5.09, 3.01, 5.64], [4.67, 7.74, 12.77], [5.19, 11.43, 12.23]], "Te": [[1.14, 9.31, 12.63], [10.01, 5.63, 10.2], [0.11, 5.27, 7.79], [2.55, 13.47, 10.21], [12.84, 11.78, 9.07], [0.21, 5.33, 11.75], [8.91, 1.76, 10.64], [1.77, 1.2, 11.45], [2.3, 3.73, 2.75], [10.95, 13.82, 9.39], [3.45, 3.98, 13.36], [5.1, 3.63, 9.73], [13.72, 1.99, 4.82], [4.35, 1.99, 2.48], [6.85, 8.66, 4.18], [2.55, 2.66, 8.58], [2.63, 14.18, 5.9], [5.8, 13.38, 1.25], [5.33, 0.78, 12.26], [11.08, 10.62, 0.15], [1.55, 3.13, 5.36], [8.88, 12.89, 13.01], [13.67, 0.22, 6.91], [0.04, 7.32, 4.27]]}}, "density": {"method": "The volume that VASP's r²SCAN+rVV10 gave after the learned potential's quench.", "known_error": "It was about 4% under the measured density in 32 chalcogenide glasses and films.", "g_per_cm3": 4.66}, "thermal_conductivity": {"method": "Calculated by the harmonic theory of Allen and Feldman, in r²SCAN+rVV10 without spin, by our plane-wave PAW DFT code. That relaxed the cell's atoms again at its volume, to 0.003 eV/Å, and found its force constants by perturbation theory, at 300 eV and Γ. They were interpolated to 4×4×4 wavevectors, with the long-ranged forces of the Born charges. A mode's diffusivity sums its couplings to the others by the heat flux, and we gave that sum's delta function a Gaussian's standard deviation of 0.36 meV, which is four spacings of the lower half of the modes. The modes have Bose–Einstein statistics, and the structure is frozen at every temperature. Anharmonicity, the long free paths of sound waves, any electrons' heat and a film's interfaces are left out.", "known_error": "It usually reads low, and it failed its check on changes. For about 35 chalcogenide glasses and films at room temperature, it gave a median of about 0.75 of the measured value, and 0.6 to 1.15 for eight in ten. Most bulk selenides read about 0.7, as did Ge₂Sb₂Te₅, the best-measured film, while one laboratory's films and two Te-rich glasses mostly read high. It followed the changes among bulk Ge–Ga–Se glasses, but among like tellurides it did worse than assuming none. Other temperatures are unchecked, and many such glasses soften or crystallise below 600 K.", "at_300_k_w_per_m_k": 0.152, "along_x_y_and_z_at_300_k_w_per_m_k": [0.194, 0.154, 0.109], "by_temperature_w_per_m_k": {"100 K": 0.138, "150 K": 0.146, "200 K": 0.149, "250 K": 0.151, "300 K": 0.152, "400 K": 0.153, "500 K": 0.154, "600 K": 0.154}}, "dielectric_response": {"method": "Perturbation theory in r²SCAN+rVV10 by our DFT code, on one shifted k-point, with the ions' part from the harmonic modes at Γ. One soft mode can dominate that part in a cell.", "known_error": "These weren't checked against measurements, and defect levels in a quenched cell's gap can inflate them. In 99 chalcogenide cells the electronic constant was a median 6% above that of a method in VASP, and the static one 9%. In this cell, the program warned that the k-points may be too few for this response.", "electronic_dielectric_constant": 9.31, "static_dielectric_constant": 15.4, "mean_born_charges_e": {"Ge": 2.31, "Se": -1.57, "Te": -0.53}}, "run_times": ["r²SCAN+rVV10 relaxation, perturbation theory with a field and Allen–Feldman sums in our DFT code (100 atoms): 1,183 s on 16 vCPUs (AMD EPYC)."]}